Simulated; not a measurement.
{"material": "amorphous Al₀.₇Ti₀.₃O₁N₀.₄₃ on GaN", "family": "amorphous insulators on GaN and silicon carbide", "design": {"channel": "GaN", "host": "Al", "guest": "Ti", "share": 0.3, "nitrogen": 0.3}, "what": "one periodic stack of amorphous Al₀.₇Ti₀.₃O₁N₀.₄₃ and GaN(0001), with two interfaces", "formula": "Al37Ga120Ti16H18N145O59", "method": "Quenched from the melt with the learned potential PET-MAD, and partly relaxed in r²SCAN with the channel's inner planes held. The barriers use this stack's line-up, HSE06 edges for the channel, and dielectric-dependent PBE0 edges for the vibrating glass. The channel is two mirrored halves, whose backs are capped with hydrogen and face each other across a gap.", "check_against_measurements": {"summary": "Barriers for holes were compared with 18 photoemission values from three groups, mostly of simple oxides on GaN. A change of insulator within one group's values was 0.63 eV off, against 1.03 eV for predicting no change, but among the metal oxides alone it was hardly better than predicting no change. Barriers for electrons failed the same check (1.6 eV off, no better than no change), and oxynitrides, the interface's own dipole and the other properties are unchecked.", "properties": {"barrier for holes": {"bar": "missed, with an error in a change of 0.63 eV, where 0.5 was allowed and predicting no change gives 1.03", "least_change_taken_as_resolved": "0.65 eV"}}, "failed": {"barrier for electrons": "an error in a change of 1.63 eV, against a bar of 0.50 and 1.60 for predicting no change"}}, "known_limit": "Against 12 measured cases on GaN and SiC, ten of this method's conduction edges were within about 0.8 eV, as often high as low. MgO's was about 3 eV too low, and that of an oxide of Al and Ti 1.5 eV too high. So a change in the barrier for electrons between insulators was no better than predicting none.", "caveats": ["By our own rule, a cell is partly crystallised if its cations' strongest Bragg peak is over half a perfect crystal's. Glassy ones have 0.15 to 0.4 of it, and some lie between.", "The hybrid's gaps of these glasses can miss those of real films by about 2 eV either way. Silica's is 9.9 eV against a measured 8.9 (Afanas'ev and Stesmans, 2000), and MgO's barriers on GaN are 2.3 eV for holes and 0.1 for electrons, against a measured 1.2 and 2.8 (Supardan and colleagues, 2019)."], "why_null": "On GaN, this method put the conduction edge about 3 eV too low for MgO, and 1.5 eV too high for an oxide of Al and Ti, so it gives no barrier for electrons for insulators like those.", "against_photoemission": "This very pair wasn't compared. In the check's Al₀.₆₄Ti₀.₃₆O₁.₆₈ on GaN, the insulator's conduction edge over the channel's valence edge is 1.55 eV above one group's measured value, and the barrier for holes is 0.66 eV above one group's measured value. Nitrogen moves the valence edge, and this design may miss by another amount.", "quench_ps": 14.1, "partly_crystallised": false, "strongest_bragg_peak_of_the_cations": 0.241, "barriers_ev": {"electrons": null, "holes": -0.043}, "r2scan_gap_at_one_k_point_ev": 1.168, "largest_force_left_ev_angstrom": 0.107, "structure_from_learned_potential": {"lattice_angstrom": [[9.567, 5.524, 0.0], [-9.567, 5.524, 0.0], [0.0, 0.0, 45.926]], "sites_fractional": [["Ga", 0.0048, 0.512, 0.6115], ["Ga", 0.1763, 0.8433, 0.6084], ["Ga", 0.0077, 0.0138, 0.6103], ["Ga", 0.1823, 0.3409, 0.6118], ["Ga", 0.3386, 0.6717, 0.6131], ["Ga", 0.342, 0.1763, 0.6099], ["Ga", 0.5073, 0.5052, 0.6122], ["Ga", 0.6703, 0.8413, 0.6107], ["Ga", 0.507, 0.0077, 0.6082], ["Ga", 0.6762, 0.3423, 0.6121], ["Ga", 0.8384, 0.6757, 0.6091], ["Ga", 0.8426, 0.1765, 0.6093], ["N", 0.174, 0.6737, 0.597], ["N", 0.3413, 0.0099, 0.5958], ["N", 0.1757, 0.174, 0.596], ["N", 0.3431, 0.5078, 0.5976], ["N", 0.5013, 0.8374, 0.5968], ["N", 0.5091, 0.3409, 0.5971], ["N", 0.6688, 0.6732, 0.597], ["N", 0.8376, 0.0076, 0.596], ["N", 0.6747, 0.1762, 0.5966], ["N", 0.8383, 0.5084, 0.5959], ["N", 0.0069, 0.8437, 0.5973], ["N", 0.0129, 0.344, 0.5985], ["Ga", 0.1678, 0.6668, 0.5545], ["Ga", 0.3343, 0.0016, 0.5536], ["Ga", 0.1677, 0.1676, 0.554], ["Ga", 0.3349, 0.5011, 0.5549], ["Ga", 0.4996, 0.8328, 0.5544], ["Ga", 0.5018, 0.3348, 0.5546], ["Ga", 0.6661, 0.6669, 0.5545], ["Ga", 0.8335, 0.0005, 0.554], ["Ga", 0.668, 0.1687, 0.554], ["Ga", 0.8337, 0.5005, 0.5541], ["Ga", 0.0006, 0.8347, 0.5543], ["Ga", 0.0026, 0.3354, 0.555], ["N", 0.0, 0.5, 0.5404], ["N", 0.1667, 0.8333, 0.5404], ["N", 0.0, 0.0, 0.5404], ["N", 0.1667, 0.3333, 0.5404], ["N", 0.3333, 0.6667, 0.5404], ["N", 0.3333, 0.1667, 0.5404], ["N", 0.5, 0.5, 0.5404], ["N", 0.6667, 0.8333, 0.5404], ["N", 0.5, 0.0, 0.5404], ["N", 0.6667, 0.3333, 0.5404], ["N", 0.8333, 0.6667, 0.5404], ["N", 0.8333, 0.1667, 0.5404], ["Ga", 0.0, 0.5, 0.4978], ["Ga", 0.1667, 0.8333, 0.4978], ["Ga", 0.0, 0.0, 0.4978], ["Ga", 0.1667, 0.3333, 0.4978], ["Ga", 0.3333, 0.6667, 0.4978], ["Ga", 0.3333, 0.1667, 0.4978], ["Ga", 0.5, 0.5, 0.4978], ["Ga", 0.6667, 0.8333, 0.4978], ["Ga", 0.5, 0.0, 0.4978], ["Ga", 0.6667, 0.3333, 0.4978], ["Ga", 0.8333, 0.6667, 0.4978], ["Ga", 0.8333, 0.1667, 0.4978], ["N", 0.1667, 0.6667, 0.4839], ["N", 0.3333, 1.0, 0.4839], ["N", 0.1667, 0.1667, 0.4839], ["N", 0.3333, 0.5, 0.4839], ["N", 0.5, 0.8333, 0.4839], ["N", 0.5, 0.3333, 0.4839], ["N", 0.6667, 0.6667, 0.4839], ["N", 0.8333, 1.0, 0.4839], ["N", 0.6667, 0.1667, 0.4839], ["N", 0.8333, 0.5, 0.4839], ["N", 0.0, 0.8333, 0.4839], ["N", 1.0, 0.3333, 0.4839], ["Ga", 0.1667, 0.6667, 0.4413], ["Ga", 0.3333, 1.0, 0.4413], ["Ga", 0.1667, 0.1667, 0.4413], ["Ga", 0.3333, 0.5, 0.4413], ["Ga", 0.5, 0.8333, 0.4413], ["Ga", 0.5, 0.3333, 0.4413], ["Ga", 0.6667, 0.6667, 0.4413], ["Ga", 0.8333, 1.0, 0.4413], ["Ga", 0.6667, 0.1667, 0.4413], ["Ga", 0.8333, 0.5, 0.4413], ["Ga", 0.0, 0.8333, 0.4413], ["Ga", 1.0, 0.3333, 0.4413], ["N", 0.0, 0.5, 0.4273], ["N", 0.1667, 0.8333, 0.4273], ["N", 0.0, 0.0, 0.4273], ["N", 0.1667, 0.3333, 0.4273], ["N", 0.3333, 0.6667, 0.4273], ["N", 0.3333, 0.1667, 0.4273], ["N", 0.5, 0.5, 0.4273], ["N", 0.6667, 0.8333, 0.4273], ["N", 0.5, 0.0, 0.4273], ["N", 0.6667, 0.3333, 0.4273], ["N", 0.8333, 0.6667, 0.4273], ["N", 0.8333, 0.1667, 0.4273], ["Ga", 0.0, 0.5, 0.3847], ["Ga", 0.1667, 0.8333, 0.3847], ["Ga", 0.0, 0.0, 0.3847], ["Ga", 0.1667, 0.3333, 0.3847], ["Ga", 0.3333, 0.6667, 0.3847], ["Ga", 0.3333, 0.1667, 0.3847], ["Ga", 0.5, 0.5, 0.3847], ["Ga", 0.6667, 0.8333, 0.3847], ["Ga", 0.5, 0.0, 0.3847], ["Ga", 0.6667, 0.3333, 0.3847], ["Ga", 0.8333, 0.6667, 0.3847], ["Ga", 0.8333, 0.1667, 0.3847], ["N", 0.1667, 0.6667, 0.3708], ["N", 0.3333, 1.0, 0.3708], ["N", 0.1667, 0.1667, 0.3708], ["N", 0.3333, 0.5, 0.3708], ["N", 0.5, 0.8333, 0.3708], ["N", 0.5, 0.3333, 0.3708], ["N", 0.6667, 0.6667, 0.3708], ["N", 0.8333, 1.0, 0.3708], ["N", 0.6667, 0.1667, 0.3708], ["N", 0.8333, 0.5, 0.3708], ["N", 0.0, 0.8333, 0.3708], ["N", 1.0, 0.3333, 0.3708], ["H", 0.3333, 1.0, 0.3486], ["H", 0.1667, 0.1667, 0.3486], ["H", 0.3333, 0.5, 0.3486], ["H", 0.5, 0.8333, 0.3486], ["H", 0.6667, 0.6667, 0.3486], ["H", 0.6667, 0.1667, 0.3486], ["H", 0.8333, 0.5, 0.3486], ["H", 0.0, 0.8333, 0.3486], ["H", 1.0, 0.3333, 0.3486], ["Ga", 0.9958, 0.4986, 0.0021], ["Ga", 0.1635, 0.831, 0.0017], ["Ga", 0.0025, 0.9978, 0.9983], ["Ga", 0.1618, 0.3297, 0.0013], ["Ga", 0.3311, 0.6633, 0.0015], ["Ga", 0.331, 0.1657, 0.002], ["Ga", 0.5029, 0.4973, 0.0014], ["Ga", 0.6669, 0.83, 0.9983], ["Ga", 0.4947, 0.992, 0.0013], ["Ga", 0.664, 0.3249, 0.0], ["Ga", 0.833, 0.6658, 0.999], ["Ga", 0.8313, 0.1626, 0.9983], ["N", 0.1644, 0.6644, 0.015], ["N", 0.3316, 0.9982, 0.0143], ["N", 0.1643, 0.1656, 0.0146], ["N", 0.3329, 0.496, 0.0131], ["N", 0.4992, 0.8274, 0.0145], ["N", 0.5013, 0.331, 0.0149], ["N", 0.667, 0.6659, 0.0141], ["N", 0.8344, 0.9972, 0.013], ["N", 0.6639, 0.1591, 0.0136], ["N", 0.8279, 0.4961, 0.0136], ["N", 0.998, 0.8313, 0.0142], ["N", 0.9947, 0.3304, 0.0144], ["Ga", 0.1664, 0.6665, 0.0573], ["Ga", 0.3335, 0.9999, 0.057], ["Ga", 0.1657, 0.166, 0.0569], ["Ga", 0.3335, 0.4994, 0.0566], ["Ga", 0.5008, 0.8326, 0.0568], ["Ga", 0.5008, 0.3333, 0.057], ["Ga", 0.6674, 0.6676, 0.0565], ["Ga", 0.8337, 0.9996, 0.0557], ["Ga", 0.667, 0.1658, 0.0564], ["Ga", 0.8322, 0.4999, 0.0565], ["Ga", 0.9993, 0.8335, 0.0566], ["Ga", 0.9987, 0.3323, 0.0568], ["N", 0.0, 0.5, 0.0705], ["N", 0.1667, 0.8333, 0.0705], ["N", 0.0, 0.0, 0.0705], ["N", 0.1667, 0.3333, 0.0705], ["N", 0.3333, 0.6667, 0.0705], ["N", 0.3333, 0.1667, 0.0705], ["N", 0.5, 0.5, 0.0705], ["N", 0.6667, 0.8333, 0.0705], ["N", 0.5, 0.0, 0.0705], ["N", 0.6667, 0.3333, 0.0705], ["N", 0.8333, 0.6667, 0.0705], ["N", 0.8333, 0.1667, 0.0705], ["Ga", 0.0, 0.5, 0.1131], ["Ga", 0.1667, 0.8333, 0.1131], ["Ga", 0.0, 0.0, 0.1131], ["Ga", 0.1667, 0.3333, 0.1131], ["Ga", 0.3333, 0.6667, 0.1131], ["Ga", 0.3333, 0.1667, 0.1131], ["Ga", 0.5, 0.5, 0.1131], ["Ga", 0.6667, 0.8333, 0.1131], ["Ga", 0.5, 0.0, 0.1131], ["Ga", 0.6667, 0.3333, 0.1131], ["Ga", 0.8333, 0.6667, 0.1131], ["Ga", 0.8333, 0.1667, 0.1131], ["N", 0.1667, 0.6667, 0.127], ["N", 0.3333, 1.0, 0.127], ["N", 0.1667, 0.1667, 0.127], ["N", 0.3333, 0.5, 0.127], ["N", 0.5, 0.8333, 0.127], ["N", 0.5, 0.3333, 0.127], ["N", 0.6667, 0.6667, 0.127], ["N", 0.8333, 1.0, 0.127], ["N", 0.6667, 0.1667, 0.127], ["N", 0.8333, 0.5, 0.127], ["N", 0.0, 0.8333, 0.127], ["N", 1.0, 0.3333, 0.127], ["Ga", 0.1667, 0.6667, 0.1697], ["Ga", 0.3333, 1.0, 0.1697], ["Ga", 0.1667, 0.1667, 0.1697], ["Ga", 0.3333, 0.5, 0.1697], ["Ga", 0.5, 0.8333, 0.1697], ["Ga", 0.5, 0.3333, 0.1697], ["Ga", 0.6667, 0.6667, 0.1697], ["Ga", 0.8333, 1.0, 0.1697], ["Ga", 0.6667, 0.1667, 0.1697], ["Ga", 0.8333, 0.5, 0.1697], ["Ga", 0.0, 0.8333, 0.1697], ["Ga", 1.0, 0.3333, 0.1697], ["N", 0.0, 0.5, 0.1836], ["N", 0.1667, 0.8333, 0.1836], ["N", 0.0, 0.0, 0.1836], ["N", 0.1667, 0.3333, 0.1836], ["N", 0.3333, 0.6667, 0.1836], ["N", 0.3333, 0.1667, 0.1836], ["N", 0.5, 0.5, 0.1836], ["N", 0.6667, 0.8333, 0.1836], ["N", 0.5, 0.0, 0.1836], ["N", 0.6667, 0.3333, 0.1836], ["N", 0.8333, 0.6667, 0.1836], ["N", 0.8333, 0.1667, 0.1836], ["Ga", 0.0, 0.5, 0.2262], ["Ga", 0.1667, 0.8333, 0.2262], ["Ga", 0.0, 0.0, 0.2262], ["Ga", 0.1667, 0.3333, 0.2262], ["Ga", 0.3333, 0.6667, 0.2262], ["Ga", 0.3333, 0.1667, 0.2262], ["Ga", 0.5, 0.5, 0.2262], ["Ga", 0.6667, 0.8333, 0.2262], ["Ga", 0.5, 0.0, 0.2262], ["Ga", 0.6667, 0.3333, 0.2262], ["Ga", 0.8333, 0.6667, 0.2262], ["Ga", 0.8333, 0.1667, 0.2262], ["N", 0.1667, 0.6667, 0.2401], ["N", 0.3333, 1.0, 0.2401], ["N", 0.1667, 0.1667, 0.2401], ["N", 0.3333, 0.5, 0.2401], ["N", 0.5, 0.8333, 0.2401], ["N", 0.5, 0.3333, 0.2401], ["N", 0.6667, 0.6667, 0.2401], ["N", 0.8333, 1.0, 0.2401], ["N", 0.6667, 0.1667, 0.2401], ["N", 0.8333, 0.5, 0.2401], ["N", 0.0, 0.8333, 0.2401], ["N", 1.0, 0.3333, 0.2401], ["H", 0.3333, 1.0, 0.2624], ["H", 0.1667, 0.1667, 0.2624], ["H", 0.3333, 0.5, 0.2624], ["H", 0.5, 0.8333, 0.2624], ["H", 0.6667, 0.6667, 0.2624], ["H", 0.6667, 0.1667, 0.2624], ["H", 0.8333, 0.5, 0.2624], ["H", 0.0, 0.8333, 0.2624], ["H", 1.0, 0.3333, 0.2624], ["O", 0.5192, 0.2496, 0.8152], ["Ti", 0.6752, 0.6687, 0.9427], ["O", 0.9191, 0.0743, 0.6967], ["Al", 0.5318, 0.1845, 0.8504], ["Al", 0.5463, 0.7498, 0.6845], ["O", 0.5385, 0.496, 0.9606], ["O", 0.3312, 0.456, 0.7556], ["O", 0.3087, 0.6729, 0.8606], ["N", 0.9964, 0.5027, 0.8598], ["N", 0.6206, 0.916, 0.8619], ["Ti", 0.0537, 0.8809, 0.9351], ["Al", 0.6103, 0.9573, 0.7361], ["O", 0.8244, 0.6851, 0.6496], ["O", 0.3651, 0.1767, 0.6509], ["Al", 0.1774, 0.3584, 0.7811], ["Al", 0.6029, 0.4785, 0.7287], ["Al", 0.3137, 0.8161, 0.9458], ["N", 0.1444, 0.6697, 0.698], ["Ti", 0.6653, 0.0179, 0.6671], ["N", 0.0898, 0.1922, 0.9088], ["O", 0.1759, 0.8385, 0.961], ["O", 0.7855, 0.289, 0.7054], ["O", 0.673, 0.6259, 0.903], ["O", 0.8322, 0.1959, 0.6505], ["Al", 0.702, 0.6619, 0.7886], ["Ti", 0.7954, 0.4121, 0.8716], ["Al", 0.7649, 0.245, 0.9291], ["N", 0.6545, 0.7677, 0.8106], ["O", 0.479, 0.9441, 0.9611], ["O", 0.1115, 0.739, 0.8038], ["Ti", 0.1294, 0.9831, 0.7167], ["Ti", 0.0926, 0.1326, 0.8224], ["Ti", 0.9458, 0.6371, 0.8274], ["O", 0.2234, 0.3218, 0.6507], ["Al", 0.282, 0.2947, 0.7323], ["Al", 0.5989, 0.5136, 0.8688], ["O", 0.5868, 0.3472, 0.8685], ["Al", 0.5125, 0.3312, 0.9461], ["O", 0.0643, 0.9974, 0.8003], ["O", 0.1288, 0.4852, 0.9094], ["O", 0.3846, 0.6214, 0.7044], ["Al", 0.0291, 0.0426, 0.8825], ["O", 0.2074, 0.8681, 0.6489], ["O", 0.5088, 0.0239, 0.6492], ["Al", 0.707, 0.089, 0.8798], ["O", 0.8745, 0.7165, 0.8001], ["O", 0.6304, 0.3618, 0.7501], ["Al", 0.3654, 0.3202, 0.6714], ["N", 0.9899, 0.5352, 0.652], ["O", 0.2904, 0.6515, 0.961], ["O", 0.3513, 0.2021, 0.9629], ["N", 0.1979, 0.8989, 0.7477], ["O", 0.9236, 0.8803, 0.9005], ["O", 0.5218, 0.7981, 0.7563], ["O", 0.1661, 0.0756, 0.8567], ["Al", 0.4441, 0.3731, 0.8173], ["O", 0.2735, 0.7775, 0.9099], ["Ti", 0.0363, 0.8465, 0.7727], ["N", 0.8555, 0.4503, 0.8128], ["Al", 0.0679, 0.2, 0.674], ["Al", 0.6923, 0.2527, 0.7375], ["O", 0.6465, 0.2995, 0.9593], ["Al", 0.1458, 0.4955, 0.9467], ["N", 0.7182, 0.7699, 0.6995], ["Al", 0.9482, 0.084, 0.7349], ["O", 0.0728, 0.378, 0.6829], ["O", 0.3196, 0.1719, 0.7471], ["N", 0.0388, 0.023, 0.957], ["Al", 0.8938, 0.5537, 0.938], ["O", 0.6322, 0.0713, 0.9152], ["Al", 0.9938, 0.1591, 0.9443], ["N", 0.4063, 0.0059, 0.8589], ["O", 0.1282, 0.3344, 0.9607], ["N", 0.8217, 0.1465, 0.9564], ["O", 0.9972, 0.5046, 0.9607], ["O", 0.739, 0.5427, 0.7025], ["O", 0.7058, 0.2147, 0.856], ["O", 0.9246, 0.038, 0.8515], ["Al", 0.3572, 0.0206, 0.6641], ["O", 0.1989, 0.1941, 0.6979], ["O", 0.4425, 0.3902, 0.7083], ["Ti", 0.6853, 0.3667, 0.7928], ["Al", 0.6963, 0.5196, 0.6653], ["Ti", 0.1509, 0.6605, 0.8821], ["Al", 0.4344, 0.8587, 0.8506], ["Al", 0.821, 0.1514, 0.7846], ["N", 0.5754, 0.9236, 0.6987], ["N", 0.2279, 0.6506, 0.7569], ["O", 0.2634, 0.2873, 0.8055], ["N", 0.7991, 0.5953, 0.8586], ["O", 0.3301, 0.0267, 0.7006], ["N", 0.4472, 0.4848, 0.8475], ["Ti", 0.2472, 0.1745, 0.9261], ["Al", 0.2339, 0.6864, 0.795], ["O", 0.6859, 0.0152, 0.8045], ["N", 0.6578, 0.8207, 0.9561], ["N", 0.8383, 0.6707, 0.9574], ["N", 0.1981, 0.5097, 0.8094], ["O", 0.9539, 0.6796, 0.7459], ["Ti", 0.8515, 0.8685, 0.6735], ["Al", 0.6462, 0.977, 0.9454], ["O", 0.8717, 0.2201, 0.8962], ["O", 0.7071, 0.374, 0.6521], ["O", 0.7884, 0.0585, 0.7503], ["O", 0.6877, 0.6373, 0.75], ["Al", 0.2997, 0.514, 0.8447], ["Al", 0.3646, 0.6267, 0.7428], ["Al", 0.2218, 0.5686, 0.6817], ["O", 0.1006, 0.241, 0.7485], ["O", 0.5209, 0.4768, 0.6533], ["Al", 0.1286, 0.7085, 0.7361], ["O", 0.5442, 0.0769, 0.7426], ["N", 0.7978, 0.4105, 0.9122], ["O", 0.9896, 0.6898, 0.9124], ["Al", 0.555, 0.8382, 0.7935], ["O", 0.4028, 0.8095, 0.8114], ["O", 0.7645, 0.2646, 0.7725], ["Al", 0.8621, 0.7065, 0.8901], ["Al", 0.839, 0.7227, 0.7231], ["Ti", 0.7427, 0.9244, 0.8344], ["O", 0.1123, 0.7856, 0.8623], ["Ti", 0.0209, 0.4024, 0.8259], ["Al", 0.3728, 0.0524, 0.7384], ["Ti", 0.8925, 0.3619, 0.6723], ["O", 0.4181, 0.306, 0.9137], ["O", 0.601, 0.4832, 0.7972], ["O", 0.1326, 0.3573, 0.8558], ["N", 0.9765, 0.9346, 0.7441], ["Al", 0.2357, 0.9673, 0.8701], ["Ti", 0.0587, 0.717, 0.6709], ["N", 0.1978, 0.0012, 0.91], ["N", 0.9893, 0.2317, 0.8036], ["Al", 0.0556, 0.3236, 0.8905], ["N", 0.9972, 0.832, 0.6933], ["O", 0.0004, 0.0461, 0.6491], ["O", 0.3432, 0.6545, 0.6527], ["N", 0.6707, 0.8627, 0.6514]]}, "structure_after_r2scan": {"lattice_angstrom": [[9.567, 5.524, 0.0], [-9.567, 5.524, 0.0], [0.0, 0.0, 45.926]], "sites_fractional": [["Ga", 0.002, 0.5089, 0.6119], ["Ga", 0.1733, 0.8398, 0.6085], ["Ga", 0.0057, 0.0114, 0.6105], ["Ga", 0.1806, 0.3384, 0.6121], ["Ga", 0.3351, 0.6679, 0.6128], ["Ga", 0.3401, 0.1735, 0.6102], ["Ga", 0.5055, 0.5024, 0.6124], ["Ga", 0.668, 0.8386, 0.6112], ["Ga", 0.5036, 0.0044, 0.6081], ["Ga", 0.6739, 0.3395, 0.6122], ["Ga", 0.8362, 0.673, 0.6096], ["Ga", 0.8402, 0.173, 0.6098], ["N", 0.1709, 0.6709, 0.5969], ["N", 0.3384, 0.007, 0.5958], ["N", 0.1743, 0.1719, 0.5961], ["N", 0.3415, 0.5048, 0.5976], ["N", 0.4991, 0.8347, 0.5968], ["N", 0.507, 0.3381, 0.5971], ["N", 0.6671, 0.6709, 0.5972], ["N", 0.8356, 0.005, 0.5962], ["N", 0.6725, 0.1732, 0.5968], ["N", 0.8361, 0.506, 0.596], ["N", 0.0045, 0.8411, 0.5974], ["N", 0.0106, 0.3411, 0.5988], ["Ga", 0.1674, 0.6665, 0.5547], ["Ga", 0.334, 0.0014, 0.5537], ["Ga", 0.1677, 0.1675, 0.5542], ["Ga", 0.3348, 0.5007, 0.5551], ["Ga", 0.4994, 0.8324, 0.5546], ["Ga", 0.5015, 0.3345, 0.5548], ["Ga", 0.6659, 0.6667, 0.5547], ["Ga", 0.8332, 0.0003, 0.5543], ["Ga", 0.6678, 0.1685, 0.5543], ["Ga", 0.8335, 0.5004, 0.5543], ["Ga", 0.0002, 0.8344, 0.5545], ["Ga", 0.0024, 0.335, 0.5553], ["N", 0.0, 0.5, 0.5404], ["N", 0.1667, 0.8333, 0.5404], ["N", 0.0, 0.0, 0.5404], ["N", 0.1667, 0.3333, 0.5404], ["N", 0.3333, 0.6667, 0.5404], ["N", 0.3333, 0.1667, 0.5404], ["N", 0.5, 0.5, 0.5404], ["N", 0.6667, 0.8333, 0.5404], ["N", 0.5, 0.0, 0.5404], ["N", 0.6667, 0.3333, 0.5404], ["N", 0.8333, 0.6667, 0.5404], ["N", 0.8333, 0.1667, 0.5404], ["Ga", 0.0, 0.5, 0.4978], ["Ga", 0.1667, 0.8333, 0.4978], ["Ga", 0.0, 0.0, 0.4978], ["Ga", 0.1667, 0.3333, 0.4978], ["Ga", 0.3333, 0.6667, 0.4978], ["Ga", 0.3333, 0.1667, 0.4978], ["Ga", 0.5, 0.5, 0.4978], ["Ga", 0.6667, 0.8333, 0.4978], ["Ga", 0.5, 0.0, 0.4978], ["Ga", 0.6667, 0.3333, 0.4978], ["Ga", 0.8333, 0.6667, 0.4978], ["Ga", 0.8333, 0.1667, 0.4978], ["N", 0.1667, 0.6667, 0.4839], ["N", 0.3333, 1.0, 0.4839], ["N", 0.1667, 0.1667, 0.4839], ["N", 0.3333, 0.5, 0.4839], ["N", 0.5, 0.8333, 0.4839], ["N", 0.5, 0.3333, 0.4839], ["N", 0.6667, 0.6667, 0.4839], ["N", 0.8333, 1.0, 0.4839], ["N", 0.6667, 0.1667, 0.4839], ["N", 0.8333, 0.5, 0.4839], ["N", 0.0, 0.8333, 0.4839], ["N", 1.0, 0.3333, 0.4839], ["Ga", 0.1667, 0.6667, 0.4413], ["Ga", 0.3333, 1.0, 0.4413], ["Ga", 0.1667, 0.1667, 0.4413], ["Ga", 0.3333, 0.5, 0.4413], ["Ga", 0.5, 0.8333, 0.4413], ["Ga", 0.5, 0.3333, 0.4413], ["Ga", 0.6667, 0.6667, 0.4413], ["Ga", 0.8333, 1.0, 0.4413], ["Ga", 0.6667, 0.1667, 0.4413], ["Ga", 0.8333, 0.5, 0.4413], ["Ga", 0.0, 0.8333, 0.4413], ["Ga", 1.0, 0.3333, 0.4413], ["N", 0.0, 0.5, 0.4273], ["N", 0.1667, 0.8333, 0.4273], ["N", 0.0, 0.0, 0.4273], ["N", 0.1667, 0.3333, 0.4273], ["N", 0.3333, 0.6667, 0.4273], ["N", 0.3333, 0.1667, 0.4273], ["N", 0.5, 0.5, 0.4273], ["N", 0.6667, 0.8333, 0.4273], ["N", 0.5, 0.0, 0.4273], ["N", 0.6667, 0.3333, 0.4273], ["N", 0.8333, 0.6667, 0.4273], ["N", 0.8333, 0.1667, 0.4273], ["Ga", 0.0, 0.5, 0.3847], ["Ga", 0.1667, 0.8333, 0.3847], ["Ga", 0.0, 0.0, 0.3847], ["Ga", 0.1667, 0.3333, 0.3847], ["Ga", 0.3333, 0.6667, 0.3847], ["Ga", 0.3333, 0.1667, 0.3847], ["Ga", 0.5, 0.5, 0.3847], ["Ga", 0.6667, 0.8333, 0.3847], ["Ga", 0.5, 0.0, 0.3847], ["Ga", 0.6667, 0.3333, 0.3847], ["Ga", 0.8333, 0.6667, 0.3847], ["Ga", 0.8333, 0.1667, 0.3847], ["N", 0.1667, 0.6667, 0.3708], ["N", 0.3333, 1.0, 0.3708], ["N", 0.1667, 0.1667, 0.3708], ["N", 0.3333, 0.5, 0.3708], ["N", 0.5, 0.8333, 0.3708], ["N", 0.5, 0.3333, 0.3708], ["N", 0.6667, 0.6667, 0.3708], ["N", 0.8333, 1.0, 0.3708], ["N", 0.6667, 0.1667, 0.3708], ["N", 0.8333, 0.5, 0.3708], ["N", 0.0, 0.8333, 0.3708], ["N", 1.0, 0.3333, 0.3708], ["H", 0.3333, 1.0, 0.3486], ["H", 0.1667, 0.1667, 0.3486], ["H", 0.3333, 0.5, 0.3486], ["H", 0.5, 0.8333, 0.3486], ["H", 0.6667, 0.6667, 0.3486], ["H", 0.6667, 0.1667, 0.3486], ["H", 0.8333, 0.5, 0.3486], ["H", 0.0, 0.8333, 0.3486], ["H", 1.0, 0.3333, 0.3486], ["Ga", 0.9933, 0.4971, 0.0019], ["Ga", 0.1608, 0.8292, 0.0016], ["Ga", 1.0, 0.9955, 0.9981], ["Ga", 0.159, 0.3276, 0.001], ["Ga", 0.3285, 0.6613, 0.0011], ["Ga", 0.3281, 0.1645, 0.0018], ["Ga", 0.4997, 0.4956, 0.0013], ["Ga", 0.6642, 0.8282, 0.9981], ["Ga", 0.4917, 0.9903, 0.0011], ["Ga", 0.6604, 0.3233, 0.0], ["Ga", 0.8298, 0.6633, 0.999], ["Ga", 0.828, 0.1609, 0.9981], ["N", 0.1623, 0.663, 0.015], ["N", 0.3293, 0.9972, 0.0142], ["N", 0.1618, 0.1641, 0.0146], ["N", 0.3301, 0.4943, 0.0131], ["N", 0.4964, 0.8258, 0.0144], ["N", 0.4982, 0.3297, 0.015], ["N", 0.6641, 0.6639, 0.0141], ["N", 0.832, 0.9958, 0.0129], ["N", 0.6609, 0.1575, 0.0136], ["N", 0.8256, 0.4941, 0.0138], ["N", 0.9956, 0.8293, 0.0141], ["N", 0.9926, 0.3291, 0.0143], ["Ga", 0.1662, 0.6665, 0.0571], ["Ga", 0.3333, 0.9999, 0.0568], ["Ga", 0.1654, 0.1659, 0.0567], ["Ga", 0.3331, 0.4992, 0.0565], ["Ga", 0.5006, 0.8324, 0.0566], ["Ga", 0.5004, 0.3332, 0.057], ["Ga", 0.6671, 0.6674, 0.0563], ["Ga", 0.8334, 0.9995, 0.0555], ["Ga", 0.6667, 0.1656, 0.0563], ["Ga", 0.832, 0.4997, 0.0564], ["Ga", 0.999, 0.8333, 0.0564], ["Ga", 0.9983, 0.3322, 0.0566], ["N", 0.0, 0.5, 0.0705], ["N", 0.1667, 0.8333, 0.0705], ["N", 0.0, 0.0, 0.0705], ["N", 0.1667, 0.3333, 0.0705], ["N", 0.3333, 0.6667, 0.0705], ["N", 0.3333, 0.1667, 0.0705], ["N", 0.5, 0.5, 0.0705], ["N", 0.6667, 0.8333, 0.0705], ["N", 0.5, 0.0, 0.0705], ["N", 0.6667, 0.3333, 0.0705], ["N", 0.8333, 0.6667, 0.0705], ["N", 0.8333, 0.1667, 0.0705], ["Ga", 0.0, 0.5, 0.1131], ["Ga", 0.1667, 0.8333, 0.1131], ["Ga", 0.0, 0.0, 0.1131], ["Ga", 0.1667, 0.3333, 0.1131], ["Ga", 0.3333, 0.6667, 0.1131], ["Ga", 0.3333, 0.1667, 0.1131], ["Ga", 0.5, 0.5, 0.1131], ["Ga", 0.6667, 0.8333, 0.1131], ["Ga", 0.5, 0.0, 0.1131], ["Ga", 0.6667, 0.3333, 0.1131], ["Ga", 0.8333, 0.6667, 0.1131], ["Ga", 0.8333, 0.1667, 0.1131], ["N", 0.1667, 0.6667, 0.127], ["N", 0.3333, 1.0, 0.127], ["N", 0.1667, 0.1667, 0.127], ["N", 0.3333, 0.5, 0.127], ["N", 0.5, 0.8333, 0.127], ["N", 0.5, 0.3333, 0.127], ["N", 0.6667, 0.6667, 0.127], ["N", 0.8333, 1.0, 0.127], ["N", 0.6667, 0.1667, 0.127], ["N", 0.8333, 0.5, 0.127], ["N", 0.0, 0.8333, 0.127], ["N", 1.0, 0.3333, 0.127], ["Ga", 0.1667, 0.6667, 0.1697], ["Ga", 0.3333, 1.0, 0.1697], ["Ga", 0.1667, 0.1667, 0.1697], ["Ga", 0.3333, 0.5, 0.1697], ["Ga", 0.5, 0.8333, 0.1697], ["Ga", 0.5, 0.3333, 0.1697], ["Ga", 0.6667, 0.6667, 0.1697], ["Ga", 0.8333, 1.0, 0.1697], ["Ga", 0.6667, 0.1667, 0.1697], ["Ga", 0.8333, 0.5, 0.1697], ["Ga", 0.0, 0.8333, 0.1697], ["Ga", 1.0, 0.3333, 0.1697], ["N", 0.0, 0.5, 0.1836], ["N", 0.1667, 0.8333, 0.1836], ["N", 0.0, 0.0, 0.1836], ["N", 0.1667, 0.3333, 0.1836], ["N", 0.3333, 0.6667, 0.1836], ["N", 0.3333, 0.1667, 0.1836], ["N", 0.5, 0.5, 0.1836], ["N", 0.6667, 0.8333, 0.1836], ["N", 0.5, 0.0, 0.1836], ["N", 0.6667, 0.3333, 0.1836], ["N", 0.8333, 0.6667, 0.1836], ["N", 0.8333, 0.1667, 0.1836], ["Ga", 0.0, 0.5, 0.2262], ["Ga", 0.1667, 0.8333, 0.2262], ["Ga", 0.0, 0.0, 0.2262], ["Ga", 0.1667, 0.3333, 0.2262], ["Ga", 0.3333, 0.6667, 0.2262], ["Ga", 0.3333, 0.1667, 0.2262], ["Ga", 0.5, 0.5, 0.2262], ["Ga", 0.6667, 0.8333, 0.2262], ["Ga", 0.5, 0.0, 0.2262], ["Ga", 0.6667, 0.3333, 0.2262], ["Ga", 0.8333, 0.6667, 0.2262], ["Ga", 0.8333, 0.1667, 0.2262], ["N", 0.1667, 0.6667, 0.2401], ["N", 0.3333, 1.0, 0.2401], ["N", 0.1667, 0.1667, 0.2401], ["N", 0.3333, 0.5, 0.2401], ["N", 0.5, 0.8333, 0.2401], ["N", 0.5, 0.3333, 0.2401], ["N", 0.6667, 0.6667, 0.2401], ["N", 0.8333, 1.0, 0.2401], ["N", 0.6667, 0.1667, 0.2401], ["N", 0.8333, 0.5, 0.2401], ["N", 0.0, 0.8333, 0.2401], ["N", 1.0, 0.3333, 0.2401], ["H", 0.3333, 1.0, 0.2624], ["H", 0.1667, 0.1667, 0.2624], ["H", 0.3333, 0.5, 0.2624], ["H", 0.5, 0.8333, 0.2624], ["H", 0.6667, 0.6667, 0.2624], ["H", 0.6667, 0.1667, 0.2624], ["H", 0.8333, 0.5, 0.2624], ["H", 0.0, 0.8333, 0.2624], ["H", 1.0, 0.3333, 0.2624], ["O", 0.5082, 0.2395, 0.8149], ["Ti", 0.6678, 0.6636, 0.9425], ["O", 0.9206, 0.0655, 0.6975], ["Al", 0.522, 0.1751, 0.8498], ["Al", 0.5479, 0.7477, 0.6857], ["O", 0.5294, 0.4926, 0.9604], ["O", 0.3269, 0.4483, 0.7556], ["O", 0.2962, 0.6617, 0.8608], ["N", 0.9877, 0.4948, 0.8597], ["N", 0.6099, 0.9054, 0.8616], ["Ti", 0.0492, 0.8749, 0.9348], ["Al", 0.6056, 0.9504, 0.7367], ["O", 0.8221, 0.6808, 0.6499], ["O", 0.3609, 0.1713, 0.6511], ["Al", 0.1711, 0.3501, 0.7809], ["Al", 0.6005, 0.4723, 0.7288], ["Al", 0.3058, 0.8085, 0.9457], ["N", 0.1412, 0.6637, 0.6983], ["Ti", 0.6568, 0.0131, 0.6669], ["N", 0.0799, 0.1839, 0.9086], ["O", 0.169, 0.8314, 0.9611], ["O", 0.7806, 0.2814, 0.7058], ["O", 0.6663, 0.6179, 0.9034], ["O", 0.8267, 0.1897, 0.6509], ["Al", 0.6952, 0.6524, 0.7887], ["Ti", 0.787, 0.4027, 0.8715], ["Al", 0.7607, 0.237, 0.9278], ["N", 0.6485, 0.759, 0.8105], ["O", 0.4713, 0.9378, 0.9611], ["O", 0.1048, 0.7284, 0.8043], ["Ti", 0.1257, 0.976, 0.7178], ["Ti", 0.085, 0.1244, 0.8225], ["Ti", 0.939, 0.6279, 0.8275], ["O", 0.2218, 0.3186, 0.651], ["Al", 0.2803, 0.2885, 0.7325], ["Al", 0.5899, 0.5042, 0.8686], ["O", 0.5787, 0.3383, 0.868], ["Al", 0.5055, 0.3279, 0.9462], ["O", 0.0547, 0.9868, 0.8008], ["O", 0.1182, 0.4758, 0.9094], ["O", 0.3824, 0.6179, 0.7043], ["Al", 0.0181, 0.0346, 0.8822], ["O", 0.2016, 0.8624, 0.649], ["O", 0.5003, 0.0161, 0.6491], ["Al", 0.6942, 0.0783, 0.8793], ["O", 0.8674, 0.7048, 0.8], ["O", 0.6255, 0.3546, 0.7502], ["Al", 0.3632, 0.3163, 0.6717], ["N", 0.9867, 0.5292, 0.6523], ["O", 0.2836, 0.6447, 0.961], ["O", 0.344, 0.2001, 0.9627], ["N", 0.1931, 0.8899, 0.748], ["O", 0.918, 0.8722, 0.9004], ["O", 0.5159, 0.79, 0.7563], ["O", 0.1568, 0.0668, 0.8572], ["Al", 0.4356, 0.3639, 0.8173], ["O", 0.266, 0.7687, 0.91], ["Ti", 0.0311, 0.8369, 0.7734], ["N", 0.8481, 0.4404, 0.8131], ["Al", 0.0675, 0.1959, 0.6745], ["Al", 0.6877, 0.246, 0.7379], ["O", 0.6387, 0.2981, 0.9598], ["Al", 0.1388, 0.4893, 0.9465], ["N", 0.7173, 0.7668, 0.7004], ["Al", 0.9443, 0.0757, 0.7359], ["O", 0.0687, 0.3705, 0.6834], ["O", 0.3148, 0.1633, 0.747], ["N", 0.0337, 0.0168, 0.9569], ["Al", 0.884, 0.5452, 0.9381], ["O", 0.6234, 0.0631, 0.915], ["Al", 0.9874, 0.1519, 0.9444], ["N", 0.3966, 0.9962, 0.8584], ["O", 0.1225, 0.3285, 0.9606], ["N", 0.815, 0.1406, 0.9561], ["O", 0.9915, 0.5003, 0.9607], ["O", 0.7366, 0.5372, 0.7027], ["O", 0.6956, 0.2048, 0.8556], ["O", 0.9149, 0.0299, 0.8515], ["Al", 0.3503, 0.0143, 0.6645], ["O", 0.1986, 0.1897, 0.6979], ["O", 0.4407, 0.3848, 0.7085], ["Ti", 0.6782, 0.3582, 0.7929], ["Al", 0.6943, 0.5153, 0.6655], ["Ti", 0.1401, 0.65, 0.8823], ["Al", 0.4232, 0.8474, 0.8505], ["Al", 0.811, 0.1404, 0.7848], ["N", 0.5744, 0.9205, 0.699], ["N", 0.2198, 0.6375, 0.7569], ["O", 0.255, 0.2774, 0.8055], ["N", 0.79, 0.5858, 0.8588], ["O", 0.3241, 0.0168, 0.7012], ["N", 0.4373, 0.4751, 0.8476], ["Ti", 0.2411, 0.1702, 0.9257], ["Al", 0.2253, 0.674, 0.795], ["O", 0.6754, 0.004, 0.8044], ["N", 0.6522, 0.8164, 0.9561], ["N", 0.8282, 0.6625, 0.9576], ["N", 0.1877, 0.497, 0.8093], ["O", 0.9505, 0.6707, 0.7463], ["Ti", 0.8516, 0.8704, 0.6753], ["Al", 0.6383, 0.9713, 0.9454], ["O", 0.8608, 0.2115, 0.8955], ["O", 0.7031, 0.3689, 0.652], ["O", 0.7838, 0.0501, 0.7505], ["O", 0.6839, 0.63, 0.7502], ["Al", 0.289, 0.503, 0.8449], ["Al", 0.3596, 0.6185, 0.7429], ["Al", 0.2184, 0.5624, 0.6818], ["O", 0.0969, 0.2328, 0.7486], ["O", 0.5191, 0.4732, 0.6533], ["Al", 0.1236, 0.6991, 0.7365], ["O", 0.5398, 0.0697, 0.743], ["N", 0.7892, 0.4026, 0.9123], ["O", 0.9813, 0.6823, 0.9129], ["Al", 0.5459, 0.8268, 0.7937], ["O", 0.3934, 0.7964, 0.8115], ["O", 0.7585, 0.2566, 0.7728], ["Al", 0.8553, 0.6982, 0.8901], ["Al", 0.8372, 0.7158, 0.7238], ["Ti", 0.734, 0.9145, 0.8343], ["O", 0.1012, 0.7768, 0.8629], ["Ti", 0.0102, 0.3902, 0.8255], ["Al", 0.3681, 0.044, 0.7389], ["Ti", 0.8899, 0.3566, 0.6728], ["O", 0.4123, 0.3004, 0.9136], ["O", 0.5928, 0.4741, 0.7974], ["O", 0.1218, 0.3466, 0.8558], ["N", 0.971, 0.9244, 0.7448], ["Al", 0.2267, 0.9583, 0.8702], ["Ti", 0.0556, 0.7114, 0.6716], ["N", 0.1939, 0.996, 0.9104], ["N", 0.9809, 0.2215, 0.8035], ["Al", 0.045, 0.3151, 0.8903], ["N", 0.9945, 0.8268, 0.6937], ["O", 0.9977, 0.0452, 0.649], ["O", 0.3314, 0.6459, 0.6521], ["N", 0.6667, 0.8592, 0.6519]]}, "definitions": "The barrier for holes is the channel's valence edge less the insulator's, and that for electrons is the insulator's conduction edge less the channel's. By our own rule, the glass's valence edge passes over one filled level for every 20 anions, which in oxides usually puts it 0.2 to 0.7 eV under the highest, and with nitrogen can put it further. Its conduction edge passes over up to as many empty levels that are spread over fewer than ten atoms.", "run_times": ["r²SCAN and HSE06 on the channel's crystal (4 atoms): 11 s on 16 vCPUs (Intel Xeon).", "melt, quench and vibrations of the glass with PET-MAD, 6 runs (122 atoms): 1,726 to 3,180 s each on 4 vCPUs (AMD EPYC).", "r²SCAN relaxation of the glass in the DFT code, 6 runs (122 atoms): 132 to 579 s each on 16 vCPUs (AMD EPYC, Intel Xeon).", "levels of the glass in the DFT code, once with HSE06 and twice with dielectric-dependent PBE0, 6 runs (122 atoms): 209 to 655 s each on 16 vCPUs (AMD EPYC, Intel Xeon).", "melt and quench of the insulator on the channel with PET-MAD, 10 runs (305 atoms): 1,195 to 13,867 s each on 16 vCPUs (AMD EPYC, Intel Xeon).", "r²SCAN relaxation of the stack in the DFT code, 10 runs (395 atoms): 395 to 746 s each on 16 vCPUs (AMD EPYC, Intel Xeon)."]}